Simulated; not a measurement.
{"film": "amorphous InGaZnO₄ of low density (5.53 g/cm³)", "defect": "one added H", "series": "Added H atoms in amorphous InGaZnO₄ of low density (5.53 g/cm³), from site to site", "method": "Plane-wave PAW DFT in our DFT code, at the one k-point (¼, ¼, ¼) and at the film's own fixed lattice. r²SCAN found the structures, with the middle of a smooth cutoff at 330 eV in the searches and then at 540 eV. HSE06, DD-PBE0 and HISS are single points at those structures, at 510 eV. DD-PBE0 has 1/ε∞ = 0.292 of exact exchange, by the film's calculated ε∞, and HISS is a double range-separated hybrid. An even number of electrons was relaxed without spin, and then tested for a lower magnetic state in r²SCAN, but in the hybrids only at saddles with a narrow gap. \"HSE06, relaxed\" is no single point, but has each structure converged again in HSE06. At each charge DFT relaxed starting structures about the site, and for a full shell that stayed there a learned potential proposed more. The lowest form at the site was taken, which needn't be the lowest in the cell. Where hops were searched, it then settled, step by step, into any lower minimum that it reaches with its electrons kept, either over less than 0.2 eV or, if that minimum is no hop away, by a way no higher than its lowest hop. Values are for the settled form unless they say otherwise. H was searched throughout one sphere, of radius 3.5 Å about an O, so its forms lie at different places. At +1 it's a hydroxyl. At −1 it was searched as H⁻ on metal, and separately as a hydroxyl beside two electrons that metals trap within 4.2 Å of the H, and a level takes the lower of those in each method unless it says otherwise. That second search mostly began by drawing two metals together as the O between them made way. It had no learned potential, hops or settling, so how fast its form arises is unknown, and charge 0 wasn't started from it. A formation energy has the Fermi level at the conduction edge, counts O from ½O₂ and H from ½H₂ at rest, and has Kumagai and Oba's correction for a charge's images. A level (q/q′) is the Fermi level at which those charges tie. Levels are counted from the same method's conduction edge in the perfect cell, with its atoms at rest, so a negative one is in the gap and a positive one in the band. That edge is at Γ, from a 2×2×2 mesh. Electrons that spread over more than a quarter of the atoms are the band's, and give no value. Atoms' shares and charges, lengths and harmonic wavenumbers are r²SCAN's. A free energy adds the ideal gas and three modes for each atom that comes or goes, and no other change in the film's vibrations or edges. To see whether the glass itself had relaxed, each full shell's form was undone, with any missing O put back in the best of up to 25 holes. A form one hop away wasn't, and may include such a gain. It's the end of one of the lowest few hops, and others may end lower. In, Ga and Zn count as bonded to O within 2.65, 2.35 and 2.5 Å, and to H within 2.45, 2.2 and 2.25. A bond to O is broken or made if it passes that by 0.15 Å on both sides. Coordinates are in Å from the O, the vacant site, the H or the middle of two H.", "film's_making": "The film is modelled by 8 cubic, periodic and stoichiometric cells of 168 atoms, with no surface and no hydrogen of their own. A learned potential cooled each from a melt, at 10 K/ps from 1,900 to 700 K, in a swollen box that it then released, which left it less dense, with wider voids. r²SCAN relaxed the cells to zero pressure, though a cube keeps a shear stress of about 1 GPa, and aged them: it put a vacancy (neutral, and +2) or a proton at each O, or a hydride beside each metal atom, relaxed, undid that and relaxed again, and kept any form that was over 0.04 eV lower with no O–O or metal–metal bond. A wider search can still find lower ones. A sputtered or ALD film isn't made so, and its structure may differ.", "known_errors": "At 34 sites r²SCAN's search was repeated with twice the effort and another seed. Of their 60 forms, 49 kept their energy within 0.05 eV. Seven came out lower, by up to 0.4 eV (about 30% of r²SCAN's gap), and four higher, by up to 0.75. Forms in five compositions were relaxed again in cells eight times as large, in r²SCAN at the lower cutoff and with no new search. Some bare vacancies then gave their electrons to the band, and fell by 0.4 to 1.5 eV (30% of r²SCAN's gap or more), so the small cell can hold forms that a film wouldn't. They were all three neutral ones whose filled level lay within 0.3 eV of the conduction edge, three of 13 from there to 0.7, and seven of nine at +1 within 0.6, but none of 13 deeper forms. With electrons kept at the defect, 39 levels moved by 0.05 eV (root mean square; 4% of that gap), and 81 formation energies by 0.06, but 20 others, in which more than five atoms move over 0.5 Å, by 0.18 (15%). At the same structures, 16 r²SCAN levels differed in VASP by 0.04 eV, and 40 formation energies by 0.07 (root mean squares; 3 and 5% of the gap). From each method's conduction edge, 29 levels lay on average 0.57 eV higher in r²SCAN than in the RPA with G₀W₀'s edge, and 0.40 higher in HSE06 (19 and 14% of G₀W₀'s gap). DD-PBE0's and HISS's differed from the RPA's by 2 and 5% of it (root mean squares), though their gaps are 17% wider. Those tests were made before the hydroxyl was searched at −1. With about twice the starts its energy stayed within 0.05 eV at 17 of 24 sites, fell at six, by up to 0.3 eV (about 25% of r²SCAN's gap), and rose at one, by 0.4. A site then also starts from the whole cell's other minima, which lowered about one in eight, by a median of 0.3 eV and up to 1.2. Others may be missed by as much. In cells eight times as large, 20 forms with two electrons trapped beside one H were relaxed again too. Five of the nine whose filled level lay over r²SCAN's conduction edge or within 0.3 eV of it gave them to the band, but none of 11 deeper ones. With their electrons kept, their levels moved by 0.05 eV (root mean square; 3% of r²SCAN's gap). With the hydroxyl, 13 r²SCAN levels differed in VASP by 0.02 eV (2% of the gap), and 11 lay on average 0.57 eV over the RPA's, HSE06's 0.36 over, DD-PBE0's 0.04 under and HISS's 0.06 over (19, 12, 1 and 2% of G₀W₀'s gap). The correction for images puts its whole charge at the H, which by a model of two point charges lowers its level by about 0.02 eV.", "lab_check": "We found no measured thermodynamic level or formation energy of this defect in an amorphous film, so those and their trends with composition are unchecked. r²SCAN and HSE06 make H a shallow donor in crystalline ZnO, In₂O₃ and β-Ga₂O₃, as H or muonium is observed to be, while DD-PBE0 and HISS put its (+1/−1) level 0.3 eV under β-Ga₂O₃'s conduction edge. In dense amorphous InGaZnO₄ each method makes the lowest H⁺ stabler than the lowest H⁻ up to the conduction edge, in all eight cells, and in HSE06 no neutral atom was stable at any of 58 sites, as measured carriers and muons imply. A hydroxyl beside two trapped electrons, which was searched after that check, is stabler than the cell's lowest H⁺ at the edge in one of them in DD-PBE0 and HISS, and in none in r²SCAN or HSE06. With no bar set, H⁻'s filled level there (at the 50 or so sites where it stood out from the valence band) was on average 27% shallower in HSE06 than a measured state that grows with H but may be OH's, and 3 to 6% deeper in HISS and DD-PBE0. Five of hydrogen's harmonic wavenumbers in crystalline ZnO and In₂O₃ were 5.3% from measured ones in r²SCAN (root mean square, with the stretches' anharmonicity taken out), which just misses our bar of 5%. HSE06's gap of amorphous InGaZnO₄ is 21% under measured ones, and DD-PBE0's and HISS's are 8 to 9% over.", "cell": {"atoms": "In24 Ga24 Zn24 O96", "side_Å": 13.13, "film's_density_g/cm³": 5.53}, "site": "cell 3, site 93, an O that was chosen at random, apart from its cell's others", "cell's_gap_eV": {"r²SCAN": 1.5, "HSE06": 2.61, "DD-PBE0": 3.72, "HISS": 3.56, "HSE06, relaxed": 2.78}, "calculated_static_permittivity_in_the_correction": 11.0, "charges": [{"charge": "+1", "starting_structures": "56, of which 9 went to another place or bonding", "hydrogen_is": "a hydroxyl", "hydrogen": [{"nearest_O_Å": 0.989, "next_O_Å": 1.64, "between_those_O_Å": 2.61, "nearest_O's_metals": "Zn at 1.87 Å (4 O), Zn at 1.93 Å (4 O)", "Bader_charge_e": 0.63}], "from_the_chosen_site_Å": 2.25, "film's_change": {"furthest_move": "O by 1.68 Å", "move_over_0.5_Å": "6 O, 3 Zn and 2 In", "bonds_broken": "3 In–O and 1 Zn–O", "bonds_made": "1 In–O and 3 Zn–O"}, "atoms_within_3.5_Å_xyz": "H 0.00 0.00 0.00; O -0.28 -0.84 0.44; O 0.62 1.11 -1.05; Zn 1.12 -2.04 0.74; Zn -1.79 -1.65 -0.45; Zn 2.41 0.13 -1.16; O -1.50 -1.02 -2.43; O 2.88 -0.84 0.48; In 0.17 0.46 -3.11; O -3.22 -0.26 -0.23; Ga 0.83 2.87 -1.54; O 1.85 -0.96 -2.77", "H's_wavenumbers_cm⁻¹": [3200, 1163, 879], "formation_energy_eV": {"r²SCAN": -1.2, "HSE06": -0.94, "DD-PBE0": -0.46, "HISS": -0.5, "HSE06, relaxed": -0.86}, "of_which_the_images'_correction_in_r²SCAN_eV": 0.1}, {"charge": "0", "searched_without": "any start from the hydroxyl beside trapped electrons, which with one electron may be a form too, and the lowest", "starting_structures": "2, of which 1 gave electrons to the conduction band", "hydrogen_is": "H on metal", "hydrogen": [{"nearest_O_Å": 2.272, "its_metals": "Zn at 1.69 Å (4 O), In at 2.43 Å (4 O)", "Bader_charge_e": -0.15}], "from_the_chosen_site_Å": 2.53, "film's_change": {"furthest_move": "O by 0.16 Å"}, "formation_energy_eV": {"r²SCAN": 1.81, "HSE06": 2.15, "DD-PBE0": 2.2, "HISS": 2.31}}, {"charge": "−1", "searched_as": "H⁻ on metal", "starting_structures": "45, of which 9 gave electrons to the conduction band", "hydrogen_is": "H on metal", "hydrogen": [{"nearest_O_Å": 2.488, "its_metals": "Zn at 1.63 Å (4 O), In at 1.98 Å (4 O)", "Bader_charge_e": -0.41}], "from_the_chosen_site_Å": 2.93, "film's_change": {"furthest_move": "O by 0.45 Å"}, "atoms_within_3.5_Å_xyz": "H 0.00 0.00 0.00; Zn 0.11 -0.75 -1.45; In -1.83 -0.10 0.74; O -0.61 0.12 2.41; O -2.15 -0.39 -1.34; O 1.56 0.78 -2.04; O 1.08 -2.37 -1.50; Zn 2.33 -2.25 -0.10; Zn 0.53 -1.26 2.97; O -2.39 -2.06 1.13; O 1.33 -2.57 1.76", "H's_wavenumbers_cm⁻¹": [1517, 1061, 444], "highest_filled_Kohn–Sham_level_with_over_8%_on_H,_where_near_or_over_the_valence_edge_eV": {"r²SCAN": -0.95, "HSE06": -1.87, "DD-PBE0": -2.93, "HISS": -2.63, "HSE06, relaxed": -1.93}, "formation_energy_eV": {"r²SCAN": 0.94, "HSE06": 0.83, "DD-PBE0": 0.36, "HISS": 0.45, "HSE06, relaxed": 0.81}, "of_which_the_images'_correction_in_r²SCAN_eV": 0.12, "to_add_for_a_free_energy_eV": {"for its H, against 0.05 bar of H₂": {"100 °C": 0.3, "250 °C": 0.42}}}, {"charge": "−1", "searched_as": "a hydroxyl beside two trapped electrons", "starting_structures": "99, of which 32 gave electrons to the conduction band, 20 went to another place or bonding and 7 trapped their charge elsewhere in the film", "hydrogen_is": "a hydroxyl", "hydrogen": [{"nearest_O_Å": 1.002, "next_O_Å": 1.59, "between_those_O_Å": 2.56, "nearest_O's_metals": "Zn at 1.91 Å (4 O), Zn at 1.97 Å (3 O)", "Bader_charge_e": 0.63}], "trapped_electrons": {"of_the_highest_filled_level": "Zn with 3 O has 21% (and gains 0.47 e), In with 4 O has 18% (and gains 0.62 e)", "closest_of_those_metals": "Zn–In at 2.58 Å, against 3.51 in the perfect film"}, "from_the_chosen_site_Å": 2.5, "film's_change": {"furthest_move": "O by 1.98 Å", "move_over_0.5_Å": "3 O and 2 Zn", "bonds_broken": "1 In–O and 3 Zn–O", "bonds_made": "1 In–O and 5 Zn–O"}, "atoms_within_3.5_Å_xyz": "H 0.00 0.00 0.00; O -0.30 -0.80 0.52; O 0.59 0.90 -1.17; Zn -1.41 -1.84 -0.73; Zn 1.16 -1.97 0.91; Zn 2.38 -0.09 -1.23; O 2.94 -0.97 0.43; O -3.06 -0.60 -0.40; O -1.41 -1.16 -2.68; In 0.26 0.22 -3.22; Ga 0.80 2.70 -1.64; In -2.89 -0.25 1.64; O 1.76 -1.32 -2.67", "H's_wavenumbers_cm⁻¹": [2978, 1173, 974], "trapped_electrons'_Kohn–Sham_level_eV": {"r²SCAN": -0.23, "HSE06": -0.79, "DD-PBE0": -1.73, "HISS": -1.24, "HSE06, relaxed": -0.88}, "formation_energy_eV": {"r²SCAN": 0.38, "HSE06": 0.17, "DD-PBE0": -0.27, "HISS": -0.02, "HSE06, relaxed": 0.14}, "of_which_the_images'_correction_in_r²SCAN_eV": 0.11, "relaxed_at_+1,_in_r²SCAN_at_the_lower_cutoff": {"over_the_form_given_at_+1_eV": 0.12, "film's_furthest_atom_from_its_first_place_Å": 1.66}}], "level_(+1/−1)_from_the_conduction_edge_eV": {"r²SCAN": 0.79, "HSE06": 0.55, "DD-PBE0": 0.1, "HISS": 0.24, "HSE06, relaxed": 0.5}, "that_level_with_each_form_at_−1_eV": {"searched as H⁻ on metal": {"r²SCAN": 1.07, "HSE06": 0.88, "DD-PBE0": 0.41, "HISS": 0.47, "HSE06, relaxed": 0.84}, "searched as a hydroxyl beside two trapped electrons": {"r²SCAN": 0.79, "HSE06": 0.55, "DD-PBE0": 0.1, "HISS": 0.24, "HSE06, relaxed": 0.5}}, "stable_charge_at_the_conduction_edge,_before_any_hop": {"r²SCAN": "+1", "HSE06": "+1", "DD-PBE0": "+1", "HISS": "+1", "HSE06, relaxed": "+1"}, "those_methods_agree_on_it": true, "notes": ["At charge +1, the film doesn't go back once the defect is undone, but in r²SCAN stays 0.81 eV over where it began.", "At charge 0, in relaxed HSE06, the electrons lie in the conduction band, so there is no value.", "At charge 0, the program warns of gap_may_close in relaxed HSE06.", "At charge 0, relaxing in HSE06 led to another structure, with a move of 1.9 Å, so that has no value.", "HSE06's relaxation of the perfect film moved an atom by 0.6 Å, so its formation energies may include a change of the film's own.", "In the second form at −1, in r²SCAN, the highest filled level lies over the conduction edge or within 0.3 eV of it, so in a larger cell the band may take its electrons.", "In the second form at −1, the film doesn't go back once the defect is undone, but in r²SCAN stays 0.06 eV over where it began."], "note_on_the_runs": "A run of rough relaxations has up to four, with the time of all and the steps of the longest.", "run_times": ["rough r²SCAN relaxations of a search, in our DFT code, 33 runs (168 to 169 atoms): 51 to 557 s each on 8 vCPUs (AMD EPYC).", "relaxations with a learned potential, and not DFT, 2 runs (169 atoms): 7 to 8 s each on one shared H100.", "r²SCAN relaxation and single point, in our DFT code, 7 runs (168 to 169 atoms): 216 to 654 s each on 8 vCPUs (AMD EPYC, Intel Xeon).", "single points in HSE06, DD-PBE0, HISS, with the search for lower states, in our DFT code, 4 runs (168 to 169 atoms): 39 to 77 s each on one H200.", "HSE06 relaxation and single point, in our DFT code, 4 runs (168 to 169 atoms): 23 to 58 s each on one H200.", "r²SCAN force constants by finite differences, in our DFT code, 3 runs (169 atoms): 258 to 747 s each on 8 vCPUs (AMD EPYC, Intel Xeon).", "the molecule H₂ in each method, in our DFT code (2 atoms): 53 s on one H200.", "rough r²SCAN relaxations of a search, in our DFT code, 27 runs (168 to 169 atoms): 376 to 3,304 s each on 4 vCPUs (AMD EPYC, Intel Xeon).", "single points in HSE06, DD-PBE0, HISS, with the search for lower states, in our DFT code (169 atoms): 42 s on one H100.", "HSE06 relaxation and single point, in our DFT code (169 atoms): 26 s on one H100.", "single points in r²SCAN, HSE06, DD-PBE0, HISS, with the search for lower states, in our DFT code (168 atoms): 135 s on one H200.", "single points in HSE06, with the search for lower states, in our DFT code (168 atoms): 38 s on one H200."]}